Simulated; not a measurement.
{"formula": "Rb2HgZn2Se4", "space_group": "C2/m", "property": "spin–orbit splittings at the band edges", "method": {"name": "r²SCAN with spin–orbit coupling", "program": "dft", "known_error": "In our tests on 11 semiconductors with no atom heavier than tellurium, r²SCAN's split-off energies were typically 5% under the measured ones (in Carrier and Wei, arXiv:cond-mat/0403409), while its gaps are usually too narrow, and its spin splittings have had only one test against measurement (Sakano et al., arXiv:1205.3005)."}, "notes": ["The bands, and so the gap, were made self-consistent with spin–orbit coupling, with no atom moved.", "The crystal has an inversion, which with time reversal keeps every level twofold, so no band's spins are split.", "The remaining notes are on the crystal's structure and ground state.", "Without spin–orbit coupling, a narrow gap in r²SCAN+rVV10 of a compound of Sb, Te, Hg or Tl can be too wide as well as too narrow."], "values": {"r²SCAN_gap_without_the_coupling_eV": 1.17, "r²SCAN_gap_with_the_coupling_eV": 1.17, "valence_top_at": "Γ", "conduction_bottom_at": "Γ", "valence_spin_splitting_meV": 0, "valence_spin_splitting_coefficient_α_eV_Å": 0, "conduction_spin_splitting_meV": 0, "conduction_spin_splitting_coefficient_α_eV_Å": 0}, "structure": {"cell": {"a": 16.622, "b": 4.037, "c": 7.725, "beta": 108.99}, "sites": [["Rb", "4i", 0.1246, 0, 0.529], ["Hg", "2a", 0, 0, 0], ["Zn", "4i", 0.3253, 0, 0.0126], ["Se", "4i", 0.2169, 0, 0.1843], ["Se", "4i", 0.4712, 0, 0.2185]], "relaxed_in": "r²SCAN+rVV10", "starting_structure": "a calculated one from the Alexandria database"}, "ground_state": {"method": "r²SCAN+rVV10", "program": "dft", "energy_above_hull_meV_per_atom": 39, "magnetic_order": "none"}, "notes_on_the_results": {"notes": ["Without the coupling, neither edge is a threefold level that lies clear of the other bands, so no split-off energy is given."]}, "run_times": {"this_property": ["r²SCAN single point, 2 runs (9 atoms): 5 s (36 k-points) and 10 s (160 k-points) on 4 vCPUs (AMD EPYC).", "r²SCAN single point with band energies, 2 runs (9 atoms, 36 k-points): 9 s (bands at 5 k-points) and 13 s (bands at 88 k-points) on 4 vCPUs.", "r²SCAN+SOC single point with band energies (9 atoms, 36 k-points, with a search for the band edges over many further k-points): 7 s on 16 vCPUs (AMD EPYC).", "Together these used 4.3 vCPU-minutes."]}}